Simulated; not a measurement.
{"formula": "Sc6Ru5Pt", "space_group": "Cmmm", "property": "Bader charges", "method": {"name": "r²SCAN, with Bader's analysis of the density", "program": "our DFT code", "known_error": "In our tests on over 100 crystals, our DFT code's and VASP's mean charges of an element differed by 0.01 e in the median, and by about 0.3 e at most, in perchlorates, where our DFT code's match a calculation with all the electrons."}, "notes": ["Sites are numbered by element in the order of the structure's list, and are given only where an element's atoms differ by 0.05 e or more.", "A Bader charge is not an oxidation state: in a salt it's usually smaller, and in an alloy it also counts how the atoms share the space.", "Our own script averages the atoms' charges, and gives any maximum of the density on a bond between two like atoms of a non-metal or metalloid to those atoms.", "Electrons between the atoms, as in an electride, count as an atom's unless the density has a maximum there.", "The values leave out spin–orbit coupling."], "structure": {"cell": {"a": 4.535, "b": 13.578, "c": 6.4}, "sites": [["Sc", "4k", 0, 0, 0.2445], ["Sc", "8n", 0, 0.3308, 0.2478], ["Ru", "2b", 0.5, 0, 0], ["Ru", "4i", 0, 0.166, 0], ["Ru", "4j", 0, 0.166, 0.5], ["Pt", "2c", 0.5, 0, 0.5]], "relaxed_in": "r²SCAN", "starting_structure": "a calculated one from the Alexandria database"}, "values": {"mean_charges_e": {"Sc": 1.51, "Ru": -1.45, "Pt": -1.82}, "charges_of_unlike_sites_e": {"Ru1": -1.4, "Ru2": -1.54, "Ru3": -1.39}, "mean_basin_volumes_Å3": {"Sc": 9.9, "Ru": 22.5, "Pt": 24.9}}, "ground_state": {"method": "r²SCAN", "program": "our DFT code", "energy_above_hull_meV_per_atom": 0, "magnetic_order": "none"}, "run_times": {"this_property": ["Our DFT code, r²SCAN single point with Bader charges (12 atoms, 432 k-points): 45 s on 4 vCPUs (AMD EPYC)."]}}